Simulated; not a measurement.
{"material": "amorphous SiO₂/largely crystalline HfO₂ with an oxide layer of Nd, at 3.6×10¹⁴ cations/cm²", "family": "thinner and thicker dipole layers between amorphous silica and largely crystalline hafnia", "design": {"dopant": "Nd", "codopant": null, "share": 50, "cations": 4}, "added_cations_1e14_per_cm2": {"Nd": 3.63}, "method": "Learned potentials made this structure. NEP89 quenched the two films, and PET-MAD relaxed them, and then, with every mass set to 25 u, melted the middle of the stack at 5000 K, held it at 3200 K for 4.5 ps, cooled it to 1400 K in 9 ps and then to 100 K, and relaxed it. r²SCAN in our DFT code at 500 eV (PAW, Γ point, dipole correction) then relaxed it for up to 12 steps, towards 0.12 eV/Å. Atoms tagged 0 stayed where the potentials put them, and those tagged 2 moved as one body. The undoped stacks' and crystalline oxides' values were calculated beforehand in our DFT code, with the same PAW files. A threshold shift is the vacuum step of a blank, which is the same stack with a layer of HfO₂, less this stack's. The learned potential is poor for open 4f shells, so it melted La in place of Nd, and only the DFT relaxation tells the two apart. There Nd is trivalent, with its 4f electrons held in the core, so their levels are left out of the gap. The blank's layer has as many cations as this one. What HSE06 adds to the blank is taken from a blank with eight. No cell was tested for whether bonds still join the silica to the hafnia.", "check_against_measurements": "At this dose the method failed its check. With La, Al and Y, mean shifts from the blank were 0.165 V off, where predicting no shift gives 0.166, though the three came out in the measured order. From the stack with no layer, which wasn't the check's zero, they were 0.05 V off. The measured values were interpolated or scaled from other doses, and the other elements and quantities are unchecked at this one. No measured shift was compared for Nd.", "limits": "There is no silicon channel, gate metal or fixed charge, and the layer was put at the interface by hand. The potentials have no explicit long-range electrostatics. PET-MAD's energies favour large dipoles more than r²SCAN's do, so it probably exaggerates differences between layers. The slab's free faces can set its gap. The melt's height is fixed by an assumed volume for each oxide, which the added thickness mostly repeats.", "note": "This is one small glass. Its step scatters from glass to glass by 0.6 to 1.2 V, depending on the layer, so only the mean of many is a prediction. A state's shares are as our DFT code divides it among the atoms, and another division would give other shares.", "caution": "Some of these results are doubtful; see the notes after them.", "zero_of_the_shifts": "The blank only adds HfO₂ to HfO₂, which should shift nothing, yet its vacuum step lies 0.21 ± 0.05 V from that of the stack with no layer, for an unknown cause. So the zero of these shifts is unsure by about that much, and those from the blank were mostly more negative than the measured ones.", "threshold_shift_of_all_cells_V": {"mean": -0.3, "standard_error": 0.073, "cells": 127, "mean_from_the_stack_with_no_layer": -0.086}, "r2SCAN": {"vacuum_step_hafnia_less_silica_eV": -1.451, "slab_gap_eV": 4.032, "highest_filled_state_shares": {"O": 0.95, "Si": 0.02, "Hf": 0.01, "Nd": 0.01}, "lowest_empty_state_shares": {"O": 0.39, "Si": 0.0, "Hf": 0.61, "Nd": 0.0}, "threshold_shift_V": 0.138, "largest_force_left_eV_per_angstrom": 0.077, "dopants": {"Nd": {"effective_coordination_number": 5.54, "oxygen_bond_angstrom": 2.39, "share_of_its_oxygens_on_Si": 0.46, "share_of_its_oxygens_on_Hf": 0.75}}, "Si_O_Si_bridges": 43, "oxygens_on_one_Si": 12, "O_O_bonds": 0}, "structure_from_the_learned_potentials": {"cell_angstrom": [10.5, 10.5, 28.0], "elements": "O Si O Si O O O Si Si Si Si O O O O O O O Si O O O O O O O O Si Si O O O Si Si Si Si O O O O O Si O Si Si O O Si O O O Si Si Si O O Si O O O O O O O O O O Si Si O O Si O O O O Hf O Hf O Hf O O O O O O O Hf O O O O Hf O Hf Hf Hf Hf Hf O O O O O O O O Hf Hf O O O O O O O O Hf Hf O O Hf O Hf O O Hf O Hf O Hf O O Hf O Hf O Hf Hf O Hf O O O O Nd O Nd O Nd O Nd O", "tags": "1110001101110111100011001101110100101100111100011110000000010000010000011221121111111212211212212211222212111121112221121222222221121121221211221111111111", "positions_angstrom": [[0.652, 5.358, 11.756], [3.061, 2.348, 12.187], [7.611, 1.79, 10.506], [8.991, 2.382, 6.39], [5.299, 9.043, 7.289], [9.316, 6.219, 5.304], [8.102, 1.007, 16.588], [9.245, 1.656, 10.799], [4.609, 7.704, 7.872], [2.103, 5.074, 11.133], [5.57, 3.582, 13.227], [1.684, 10.323, 10.224], [9.418, 9.768, 7.651], [4.521, 8.312, 14.546], [6.938, 5.467, 9.632], [2.758, 6.528, 11.071], [6.015, 4.072, 11.707], [3.86, 3.095, 8.177], [1.38, 1.75, 6.749], [6.755, 5.609, 5.296], [2.672, 3.986, 12.198], [4.451, 7.852, 9.458], [10.026, 8.776, 5.303], [5.055, 3.831, 6.037], [9.818, 3.077, 11.304], [9.459, 1.05, 9.296], [8.08, 2.36, 7.744], [4.091, 7.488, 10.998], [9.642, 4.733, 11.496], [0.955, 9.077, 12.49], [10.437, 7.407, 7.502], [6.679, 2.995, 14.224], [5.292, 5.45, 5.97], [2.692, 6.386, 6.321], [2.642, 0.882, 9.475], [8.342, 5.941, 8.93], [9.057, 5.034, 12.933], [9.4, 5.388, 10.011], [0.071, 2.704, 6.662], [8.96, 0.892, 5.685], [4.375, 4.978, 9.696], [6.225, 6.206, 17.465], [1.888, 4.35, 9.709], [0.474, 9.698, 11.081], [9.948, 10.167, 6.153], [8.339, 5.241, 7.489], [8.464, 3.611, 5.471], [7.838, 1.295, 8.929], [9.922, 0.436, 11.684], [7.578, 7.429, 17.565], [4.477, 2.37, 12.953], [4.161, 2.634, 6.655], [5.199, 0.071, 7.804], [8.218, 5.172, 5.87], [0.951, 0.298, 6.151], [2.693, 2.35, 5.983], [10.4, 7.28, 5.871], [2.547, 5.174, 7.414], [3.906, 0.121, 8.782], [10.206, 8.729, 9.985], [8.208, 7.57, 8.77], [5.4, 6.366, 7.337], [3.919, 6.022, 5.287], [6.625, 0.3, 8.512], [1.715, 1.569, 8.312], [3.169, 1.912, 10.616], [4.995, 1.237, 6.678], [9.597, 8.398, 8.501], [3.162, 4.442, 8.742], [3.12, 7.67, 7.215], [1.366, 6.71, 5.469], [5.717, 5.234, 10.636], [10.156, 4.355, 17.133], [1.74, 9.712, 22.709], [1.741, 6.214, 22.713], [7.976, 2.578, 18.648], [3.786, 4.427, 18.51], [1.738, 2.711, 22.71], [8.554, 7.11, 15.682], [4.837, 4.863, 13.944], [1.071, 2.864, 17.153], [0.031, 2.673, 19.013], [4.938, 5.012, 16.934], [10.432, 6.299, 15.511], [1.936, 1.502, 12.941], [4.145, 4.464, 20.7], [6.684, 6.245, 15.655], [9.394, 4.469, 20.699], [2.89, 7.962, 22.285], [8.184, 8.807, 15.018], [5.2, 9.65, 19.014], [9.398, 7.961, 20.7], [7.96, 9.855, 18.64], [2.887, 0.962, 22.282], [6.666, 0.964, 20.896], [3.826, 7.952, 18.575], [0.304, 9.712, 21.18], [5.555, 6.213, 21.184], [1.22, 9.536, 17.136], [4.574, 6.406, 15.121], [9.391, 0.968, 20.697], [1.42, 4.464, 20.895], [9.431, 9.716, 22.648], [9.429, 2.716, 22.65], [10.238, 6.254, 18.996], [9.433, 6.213, 22.655], [2.264, 7.759, 17.113], [2.6, 6.602, 14.293], [9.138, 0.973, 18.366], [0.999, 6.2, 17.369], [6.67, 4.465, 20.894], [7.373, 5.003, 17.8], [0.315, 0.892, 16.994], [3.728, 8.7, 11.955], [4.141, 0.963, 20.7], [6.992, 6.213, 22.713], [4.182, 9.714, 22.657], [5.058, 7.516, 17.021], [8.974, 4.258, 18.712], [8.136, 0.964, 22.281], [0.059, 9.687, 19.024], [4.182, 6.211, 22.653], [8.141, 7.963, 22.284], [1.425, 7.963, 20.894], [2.887, 4.461, 22.284], [6.988, 2.715, 22.711], [6.672, 7.962, 20.896], [5.551, 2.715, 21.183], [6.991, 9.712, 22.71], [4.204, 0.996, 18.558], [5.175, 2.817, 19.036], [5.553, 9.712, 21.184], [2.798, 2.538, 18.201], [5.154, 1.041, 16.838], [0.302, 2.714, 21.18], [2.817, 9.933, 18.261], [8.139, 4.464, 22.283], [1.416, 0.963, 20.893], [9.053, 8.233, 18.743], [0.304, 6.214, 21.184], [2.735, 6.146, 18.908], [2.709, 8.499, 13.696], [4.147, 7.969, 20.702], [4.178, 2.713, 22.652], [10.107, 8.145, 17.041], [5.355, 6.583, 11.483], [6.621, 2.89, 16.487], [2.204, 4.642, 16.889], [0.85, 4.807, 14.125], [0.848, 2.749, 15.161], [6.549, 9.688, 16.566], [1.712, 9.692, 15.141], [0.24, 0.737, 14.149], [5.44, 6.273, 19.04]]}, "structure_after_r2SCAN": {"cell_angstrom": [10.5, 10.5, 28.0], "elements": "O Si O Si O O O Si Si Si Si O O O O O O O Si O O O O O O O O Si Si O O O Si Si Si Si O O O O O Si O Si Si O O Si O O O Si Si Si O O Si O O O O O O O O O O Si Si O O Si O O O O Hf O Hf O Hf O O O O O O O Hf O O O O Hf O Hf Hf Hf Hf Hf O O O O O O O O Hf Hf O O O O O O O O Hf Hf O O Hf O Hf O O Hf O Hf O Hf O O Hf O Hf O Hf Hf O Hf O O O O Nd O Nd O Nd O Nd O", "tags": "1110001101110111100011001101110100101100111100011110000000010000010000011221121111111212211212212211222212111121112221121222222221121121221211221111111111", "positions_angstrom": [[0.63, 5.378, 11.737], [3.04, 2.274, 12.167], [7.614, 1.815, 10.494], [8.991, 2.382, 6.39], [5.299, 9.043, 7.289], [9.316, 6.219, 5.304], [7.731, 0.905, 16.406], [9.244, 1.676, 10.769], [4.609, 7.704, 7.872], [2.085, 5.023, 11.152], [5.499, 3.604, 13.174], [1.664, 10.32, 10.205], [9.418, 9.768, 7.651], [4.371, 8.332, 14.514], [6.95, 5.468, 9.634], [2.786, 6.454, 11.103], [6.014, 4.075, 11.676], [3.86, 3.095, 8.177], [1.38, 1.75, 6.749], [6.755, 5.609, 5.296], [2.525, 3.875, 12.22], [4.424, 7.843, 9.451], [10.026, 8.776, 5.303], [5.055, 3.831, 6.037], [9.858, 3.081, 11.253], [9.452, 1.039, 9.283], [8.08, 2.36, 7.744], [4.074, 7.472, 10.99], [9.636, 4.73, 11.448], [0.859, 9.069, 12.451], [10.437, 7.407, 7.502], [6.561, 3.106, 14.247], [5.292, 5.45, 5.97], [2.692, 6.386, 6.321], [2.636, 0.873, 9.462], [8.342, 5.941, 8.93], [9.008, 5.012, 12.868], [9.427, 5.381, 9.968], [0.071, 2.704, 6.662], [8.96, 0.892, 5.685], [4.386, 4.988, 9.673], [5.924, 6.106, 17.287], [1.893, 4.332, 9.71], [0.442, 9.71, 11.042], [9.948, 10.167, 6.153], [8.339, 5.241, 7.489], [8.464, 3.611, 5.471], [7.83, 1.299, 8.924], [9.9, 0.453, 11.665], [7.26, 7.308, 17.413], [4.479, 2.341, 12.88], [4.161, 2.634, 6.655], [5.199, 0.071, 7.804], [8.218, 5.172, 5.87], [0.951, 0.298, 6.151], [2.693, 2.35, 5.983], [10.4, 7.28, 5.871], [2.547, 5.174, 7.414], [3.906, 0.121, 8.782], [10.186, 8.722, 9.981], [8.208, 7.57, 8.77], [5.4, 6.366, 7.337], [3.919, 6.022, 5.287], [6.625, 0.3, 8.512], [1.715, 1.569, 8.312], [3.16, 1.911, 10.583], [4.995, 1.237, 6.678], [9.597, 8.398, 8.501], [3.162, 4.442, 8.742], [3.12, 7.67, 7.215], [1.366, 6.71, 5.469], [5.716, 5.249, 10.621], [9.849, 4.295, 16.927], [1.347, 9.626, 22.511], [1.348, 6.128, 22.515], [7.652, 2.497, 18.452], [3.463, 4.354, 18.292], [1.345, 2.625, 22.511], [8.296, 7.018, 15.506], [4.632, 4.863, 13.749], [0.738, 2.791, 16.938], [-0.311, 2.589, 18.799], [4.629, 4.93, 16.716], [10.213, 6.273, 15.343], [2.012, 1.311, 12.9], [3.752, 4.378, 20.502], [6.418, 6.182, 15.491], [9.001, 4.384, 20.5], [2.498, 7.876, 22.087], [7.86, 8.703, 14.89], [4.842, 9.551, 18.814], [9.005, 7.876, 20.502], [7.595, 9.757, 18.411], [2.494, 0.876, 22.084], [6.272, 0.878, 20.698], [3.493, 7.886, 18.39], [-0.088, 9.626, 20.982], [5.162, 6.128, 20.986], [0.882, 9.464, 16.99], [4.367, 6.361, 14.968], [8.998, 0.882, 20.499], [1.027, 4.378, 20.697], [9.038, 9.63, 22.45], [9.036, 2.63, 22.451], [9.882, 6.164, 18.813], [9.04, 6.128, 22.457], [1.941, 7.706, 16.968], [2.427, 6.618, 14.151], [8.772, 0.876, 18.13], [0.699, 6.127, 17.211], [6.276, 4.379, 20.696], [7.035, 4.876, 17.615], [-0.025, 0.816, 16.734], [3.656, 8.699, 11.903], [3.748, 0.877, 20.501], [6.599, 6.127, 22.514], [3.789, 9.629, 22.459], [4.769, 7.434, 16.884], [8.666, 4.182, 18.503], [7.743, 0.878, 22.083], [-0.309, 9.632, 18.834], [3.789, 6.125, 22.455], [7.748, 7.877, 22.085], [1.032, 7.877, 20.695], [2.494, 4.375, 22.085], [6.596, 2.63, 22.512], [6.279, 7.876, 20.697], [5.158, 2.629, 20.985], [6.598, 9.626, 22.512], [3.849, 0.903, 18.351], [4.828, 2.734, 18.814], [5.16, 9.626, 20.986], [2.469, 2.455, 17.952], [4.828, 0.908, 16.65], [-0.091, 2.628, 20.982], [2.45, 9.868, 18.133], [7.746, 4.378, 22.085], [1.023, 0.877, 20.695], [8.704, 8.153, 18.55], [-0.089, 6.129, 20.986], [2.385, 6.043, 18.706], [2.593, 8.526, 13.623], [3.754, 7.883, 20.504], [3.786, 2.627, 22.454], [9.786, 8.065, 16.872], [5.372, 6.61, 11.461], [6.278, 2.741, 16.457], [1.884, 4.574, 16.646], [0.719, 4.81, 14.047], [0.601, 2.714, 14.94], [6.213, 9.558, 16.381], [1.525, 9.654, 15.059], [0.208, 0.686, 14.011], [5.084, 6.132, 18.851]]}, "notes_on_the_results": {"known_limit": "Where our DFT code holds a lanthanide's 4f shell in the core, it uses pslibrary's PAW files with an added f projector. That projector was set by agreement with VASP, so a repeat in VASP isn't wholly independent. "}, "run_times": ["melt and quench of 2 cells with the learned potential PET-MAD, 64 runs (154 atoms): 2,499 to 5,071 s each on 4 vCPUs (AMD EPYC, Intel Xeon).", "r²SCAN relaxation in our DFT code, 127 runs (154 atoms): 107 to 627 s each on 16 vCPUs (AMD EPYC, Intel Xeon).", "HSE06 single point in our DFT code, 4 runs (154 atoms): 523 to 857 s each on 16 vCPUs (AMD EPYC, Intel Xeon)."]}